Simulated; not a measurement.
{"formula": "FeScF5", "space_group": "P2_1/c", "property": "relaxed structure and formation energy", "method": {"name": "r²SCAN+U (U = 2.5 eV on Fe)", "program": "dft", "known_error": "On oxides and halides with a U in our tests, it missed measured formation enthalpies by 0.03 eV per atom and volumes by 1% on average. Its competing phases and elements may have used any of our builds. Put on one zero, their energies agreed within 0.13 meV per atom in nine of ten, but about one magnetic run in fifty ended in another state."}, "notes": ["A learned potential took the relaxation's first steps, and DFT finished it. No distortion of lower symmetry was looked for, except any that an order of spins or orbitals brings, so the crystal may be unstable against one.", "The hull is built from a list of measured and predicted phases of these elements, in the same method. Most of those were relaxed by a learned potential and then loosely by DFT, which in a few left the potential's cell as it was.", "The energies of the metals with a U, and of O₂, F₂ and Cl₂, each have a shift that is fitted to measured formation enthalpies.", "In our tests on fluorides of Cr and Co, the method favoured the metal's higher valence by about 0.2 eV per metal atom, which bears on the energy above the hull.", "A label such as F1 counts that element's sites, in the structure's order.", "The formation energy is relative to Fe's fitted energy, hcp Sc (ferromagnetic in r²SCAN, unlike the real metal; the moments lower that metal by about 40 meV per Sc atom) and F₂'s fitted energy.", "Our list of phases has no other structure of this formula, so none was compared.", "In our tests on five chlorides and bromides, the gap in r²SCAN with a U was up to 1.5 eV too narrow. We have tested no fluoride, whose gap may be several eV too narrow.", "r²SCAN+U can choose the wrong magnetic order, or give one to a crystal that really has none."], "caution": "Some of these results are doubtful; see the notes after them.", "structure": {"cell": {"a": 5.384, "b": 10.018, "c": 7.849, "beta": 108.1}, "sites": [["Fe", "4e", 0.0072, 0.0018, 0.2865], ["Sc", "4e", 0.4154, 0.2411, 0.1258], ["F", "4e", 0.1313, 0.1098, 0.1065], ["F", "4e", 0.153, 0.1069, 0.5296], ["F", "4e", 0.2843, 0.6303, 0.8361], ["F", "4e", 0.3268, 0.5951, 0.2847], ["F", "4e", 0.3841, 0.2059, 0.8675]], "relaxed_in": "r²SCAN+U (U = 2.5 eV on Fe)", "before_relaxation": {"source": "a calculated one from the Alexandria database", "space_group": "P2_1/c", "cell": {"a": 5.468, "b": 10.187, "c": 7.955, "beta": 107.64}, "sites": [["Fe", "4e", 0.012, 0.0052, 0.2906], ["Sc", "4e", 0.4207, 0.2423, 0.1291], ["F", "4e", 0.1418, 0.1106, 0.1135], ["F", "4e", 0.1558, 0.1067, 0.5351], ["F", "4e", 0.2859, 0.6281, 0.8349], ["F", "4e", 0.3194, 0.5998, 0.2848], ["F", "4e", 0.3901, 0.2085, 0.8717]]}}, "values": {"formation_energy_eV_per_atom": -3.474, "energy_above_hull_meV_per_atom": 54, "band_gap_eV": 3.53, "gap_is_direct": false, "least_direct_gap_eV": 3.54, "density_g_per_cm3": 3.23, "volume_Å3_per_atom": 14.37, "magnetic_order": "antiferromagnetic", "kind_of_order_is_decided_in_this_method": false, "net_moment_μB_per_formula_unit": 0.0, "dimensions_of_bonding": 3, "is_polar": false, "nearest_neighbours_Å": {"Fe–F": 1.94, "Sc–F": 1.99}, "neighbours": {"Fe": "5 F at 1.94 to 2.19 Å [distorted FeF₅ square pyramid]", "Sc": "6 F at 1.99 to 2.06 Å [ScF₆ octahedron, angles 84 to 97°]", "F1, F3 and F4": "1 Sc at 1.99 to 2.02 Å and 1 Fe at 1.94 to 2.05 Å (Sc–F–Fe 135 to 175°)", "F2": "1 Sc at 2.06 Å and 2 Fe at 2.11 and 2.19 Å", "F5": "2 Sc at 2.01 and 2.03 Å (153° apart)"}, "shortest_distances_of_other_pairs_Å": {"Fe–Fe": 3.38, "Fe–Sc": 3.67, "Sc–Sc": 3.93}, "lowest_mixture_of_other_formulas": [{"formula": "ScF3", "space_group": "Pm-3m", "share_of_atoms": 0.571, "formation_energy_eV_per_atom": -4.272, "structure_is_from": "the Materials Project"}, {"formula": "FeF2", "space_group": "P4_2/mnm", "share_of_atoms": 0.429, "formation_energy_eV_per_atom": -2.537, "structure_is_from": "the Materials Project"}], "energy_above_that_mixture_meV_per_atom": 54}, "notes_on_the_results": {"notes": ["The lowest orders that were compared lie within 1 meV per magnetic atom of each other, so in this method the crystal would order only below about 10 K, if at all, unless other pairs of spins couple more strongly.", "Through its 5 F, Fe shares an edge with 1 Fe, and corners with 5 Sc. Through its 6 F, Sc shares corners with 5 Fe and 2 Sc (Sc–F–Sc 153°).", "The magnetic order is undecided, since the lowest states are too close to rank with confidence.", "Occupations of the d shells' natural orbitals, out of 1 for each spin, with U = 2.5 eV on Fe: Fe, majority 1.00 × 3, 0.99 × 2 and minority 0.99, 0.10, 0.04, 0.03 × 2.", "The electrons with a U may settle in several states, and this is the lowest that a search found in this cell.", "The band gap is indirect, from the zone-boundary point k = (0, 0.5, 0.5) to the zone-boundary point k = (0.5, 0.5, 0). The least direct gap lies at the zone-boundary point k = (0.5, 0, −0.5). Here k is in the reciprocal axes of the conventional cell."]}, "run_times": {"relaxation_and_ground_state": ["The learned potential PET-OMat, first guess at the structure, which DFT may not use (28 atoms): 14 s on 4 vCPUs (AMD EPYC).", "r²SCAN+U single point, 18 runs (spin-polarised): from 10 s (28 atoms, 20 k-points, light settings) to 86 s (28 atoms, 108 k-points) on 16 vCPUs (AMD EPYC), summing to 7.5 min.", "r²SCAN+U single point, 9 runs (28 atoms, light settings): from 12 s (20 k-points) to 37 s (20 k-points, spin-polarised) on 4 vCPUs (AMD EPYC), summing to 3.9 min.", "r²SCAN+U search for the lowest filling of the orbitals, 2 runs (28 atoms, 6 k-points, spin-polarised, light settings): 33 s to 3.4 min each on 4 vCPUs (AMD EPYC).", "r²SCAN+U relaxation (28 atoms, 24 k-points, spin-polarised, 6 steps): 28 s on 16 vCPUs (AMD EPYC).", "r²SCAN+U single point with band energies, 2 runs (28 atoms, 108 k-points, spin-polarised): 49 s (bands at 44 k-points) and 72 s (bands at 109 k-points) on 16 vCPUs (AMD EPYC).", "Together these used 3.2 vCPU-hours."]}}